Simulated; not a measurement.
{"formula": "LiPbYS3", "space_group": "C2/m", "property": "band gap", "method": {"name": "HSE06, without phonons or spin–orbit coupling, but for the values that name the coupling", "program": "dft", "known_error": "In our tests on 56 compounds of Tl, Pb or Bi, HSE06 without spin–orbit coupling missed the measured gap by 0.5 eV on average, and was usually too wide."}, "notes": ["The change that spin–orbit coupling makes to the gap is from HSE06 made self-consistent with it.", "In our tests on 16 gaps under 4 eV, HSE06 with the coupling was 0.2 eV narrower than measured on average, and it can be 1 eV narrower in an ionic crystal.", "Coordinates of k are in the reciprocal axes of the conventional cell."], "structure": {"cell": {"a": 16.938, "b": 3.936, "c": 8.351, "beta": 104.03}, "sites": [["Li", "4i", 0.0008, 0, 0.6968], ["Pb", "4i", 0.3675, 0, 0.938], ["Y", "4i", 0.3348, 0, 0.412], ["S", "2a", 0, 0, 0], ["S", "2d", 0, 0.5, 0.5], ["S", "4i", 0.1676, 0, 0.3596], ["S", "4i", 0.172, 0, 0.8136]], "relaxed_in": "r²SCAN", "starting_structure": "a calculated one from the Open Quantum Materials Database"}, "values": {"band_gap_eV": 2.34, "gap_type": "indirect", "valence_top_at": "zone-boundary point k = (1, 0, −0.5)", "conduction_bottom_at": "zone-boundary point k = (1, 0, 0)", "least_direct_gap_eV": 2.53, "least_direct_gap_at": "zone-boundary point k = (1, 0, 0)", "band_gap_with_spin_orbit_eV": 2.11, "least_direct_gap_with_spin_orbit_eV": 2.25}, "ground_state": {"method": "r²SCAN", "program": "dft", "energy_above_hull_meV_per_atom": 29, "band_gap_eV": 1.99, "band_gap_with_spin_orbit_eV": 1.79, "magnetic_order": "none"}, "run_times": {"this_property": ["HSE06 single point with band energies, 2 runs (12 atoms): 9 s (15 k-points, bands at 2 k-points) and 14 s (36 k-points, bands at 4 k-points) on 16 vCPUs (Intel Xeon).", "HSE06+SOC single point with band energies (12 atoms, 15 k-points, bands at 2 k-points): 28 s on 16 vCPUs (AMD EPYC).", "Together these used 14 vCPU-minutes."]}}